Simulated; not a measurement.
{"formula": "Ca2NbIr4Ge3", "space_group": "P-4m2", "property": "Mössbauer parameters", "of": {"nucleus": "193Ir"}, "method": {"name": "r²SCAN", "program": "dft", "known_error": "These runs use's own PAW data, which differ from the ground state's."}, "notes": ["Spin–orbit coupling is left out, which can move the gradients at and beside Ir. In our tests it moved some heavy elements' by next to nothing, and Bi's in Bi₂Se₃ by over half."], "structure": {"cell": {"a": 4.14, "c": 10.704}, "sites": [["Ca", "2g", 0, 0.5, 0.2633], ["Nb", "1a", 0, 0, 0], ["Ir", "1c", 0.5, 0.5, 0.5], ["Ir", "1d", 0, 0, 0.5], ["Ir", "2g", 0, 0.5, 0.8602], ["Ge", "1b", 0.5, 0.5, 0], ["Ge", "2g", 0, 0.5, 0.6266]], "relaxed_in": "r²SCAN", "starting_structure": "a calculated one from the Alexandria database"}, "values": {"sites": {"Ir1": {"isomer_shift_mm_per_s": -0.38, "quadrupole_splitting_mm_per_s": 2.96, "Vzz_1e21_V_per_m2": 19.2, "asymmetry": 0, "Vzz_axis": "along c"}, "Ir2": {"isomer_shift_mm_per_s": -0.44, "quadrupole_splitting_mm_per_s": 2.46, "Vzz_1e21_V_per_m2": 16.0, "asymmetry": 0, "Vzz_axis": "along c"}, "Ir3": {"isomer_shift_mm_per_s": 1.31, "quadrupole_splitting_mm_per_s": 4.56, "Vzz_1e21_V_per_m2": 28.6, "asymmetry": 0.46, "Vzz_axis": "at right angles to c"}}, "mean_isomer_shift_mm_per_s": 0.45}, "ground_state": {"method": "r²SCAN", "program": "dft", "energy_above_hull_meV_per_atom": 42, "magnetic_order": "none"}, "notes_on_the_results": {"notes": ["The parameters are for atoms at rest. Velocities are for the γ ray of 73 keV. The splitting has the sign of eQVzz, for the ground level's tabulated quadrupole moment Q of +751 mb (Stone, IAEA, INDC(NDS)-0833, 2021). A site's number counts its element's sites in the structure's order.", "By Löwdin's projections in the DFT code, Ir1's d orbitals hold 8.13 electrons, and dxy + dx²−y² − (dxz + dyz)/2 − dz² is −0.21, with z along the axis of Vzz; Ir2's d orbitals hold 8.12 electrons, and dxy + dx²−y² − (dxz + dyz)/2 − dz² is −0.20, with z along the axis of Vzz; Ir3's d orbitals hold 8.07 electrons, and dxy + dx²−y² − (dxz + dyz)/2 − dz² is +0.04, with z along the axis of Vzz. These counts move charge from anions to cations, so they compare only between sites with like neighbours, and to about 0.03 electron. A positive imbalance makes Vzz more positive, but uneven p orbitals, which aren't counted, often outweigh it.", "The isomer shift is against Ir metal, from the density at the nucleus by a straight line that is fitted to the measured shifts of 7 sites. So few sites make the known error itself unsure, and five of them are complex ions, which we calculated in salts of our own choice."]}, "run_times": {"this_property": ["r²SCAN single point with electric field gradients (10 atoms, 2,250 k-points): 3.5 min on 4 vCPUs (Intel Xeon).", "r²SCAN single point with electric field gradients on a coarser k-mesh as a check (10 atoms, 968 k-points): 45 s on 4 vCPUs (Intel Xeon).", "r²SCAN single point (10 atoms, 486 k-points): 55 s on 4 vCPUs (AMD EPYC).", "Together these used 21 vCPU-minutes."]}}